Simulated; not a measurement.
{"formula": "CsGdS4", "space_group": "P4/nbm", "property": "magnetocrystalline anisotropy and orbital moments", "method": {"name": "r²SCAN with spin–orbit coupling, in the projected form, by second variation, and then self-consistently", "program": "dft", "known_error": "On insulators of Gd and Eu in our tests, the results that passed our checks missed the measured anisotropy by up to 0.4 meV for each such atom. r²SCAN has no unique form for spins that can tilt. On 60 random magnets with small cells, in the DFT code but with older PAW data and coarser k-meshes, the spin–orbit part in its multicollinear form, which we trust less, differed from the projected form's by a median of 21%, and had the other sign for 6."}, "notes": ["In the calculated order, spins are opposed in all of the Gd–Gd pairs at 4.23 Å and in none at 5.98 Å. The real crystal's pattern can be another.", "A half-filled f shell has next to no orbital moment, so its own anisotropy is small. In our tests on gadolinium and on compounds of it and of europium, the results that passed our checks missed the measured anisotropy by up to 0.4 meV for each such atom in insulators, in r²SCAN, and by up to 1.8 in metals, in PBEsol.", "The anisotropy is for 0 K, and includes the dipolar energy. We haven't tested the orbital moments against measurements.", "The remaining notes are on the crystal's structure and ground state.", "The gap in r²SCAN+rVV10 is typically 20 to 30% too narrow, by our tests.", "r²SCAN+rVV10 can choose the wrong magnetic order, or give one to a crystal that really has none."], "caution": "Some of these results are doubtful; see the notes after them.", "structure": {"origin_choice": 2, "cell": {"a": 5.98, "c": 8.596}, "sites": [["Cs", "2a", 0.25, 0.25, 0], ["Gd", "2b", 0.25, 0.25, 0.5], ["S", "8m", 0.1256, 0.8744, 0.3103]], "relaxed_in": "r²SCAN+rVV10", "starting_structure": "a calculated one, made by putting other elements into a structure from the Materials Project or the Crystallography Open Database and relaxing it with the learned potential PET-OMat"}, "values": {"anisotropy_constant_MJ_per_m3": 0.037, "anisotropy_energy_meV_per_magnetic_atom": 0.035, "easy_axis": "c", "direction_is_clear_of_the_known_error": false, "orbital_moments_μB": {"spins along c": {"Gd": 0.015}, "spins along a": {"Gd": 0.018}}}, "ground_state": {"method": "r²SCAN+rVV10", "program": "dft", "energy_above_hull_meV_per_atom": 6, "magnetic_order": "antiferromagnetic"}, "notes_on_the_results": {"notes": ["Spin–orbit coupling is added to the collinear state by second variation, and then self-consistently. In r²SCAN the spin moments within atomic spheres are Gd ±6.99 μB. Without spin–orbit coupling, and on a rough k-mesh, the gap is about 1.5 eV. With the coupling, the narrowest in the self-consistent runs is 1.46 eV.", "The easy axis comes out as c. Spins at right angles to it, along a, cost 0.0352 meV per magnetic atom more, so K = 0.0367 MJ/m³, to within about 0.0002 from the k-points and their smearing. K is less than semilocal functionals can miss by for half-filled f shells, so which direction is easier isn't settled.", "In meV per magnetic atom, the energy along a less that along c is made of −0.045 from spin–orbit coupling in second variation, +0.008 from making it self-consistent and +0.071 from the dipolar fields between the atoms (without a sample's shape). Half the change in each element's spin–orbit energy is Cs +0.011, Gd −0.016, S −0.042. That splits what two elements cause together equally between them, and would add up to the first part if second order were exact.", "Orbital moments are means over a site's atoms, projected on orthogonalised (Löwdin) atomic orbitals, in second variation, and positive where parallel to the atom's spin.", "The dipolar part is summed over the spin density of the run without spin–orbit coupling. It leaves out each atom's field on itself, taking an atom to be all the points that lie nearest to it.", "In its projected form, r²SCAN sees the spin density only along the direction that is being tested, so a tilt of the spins away from that direction has no exchange field.", "The finest k-mesh has 256 points, with a smearing of 0.05 eV. The directions are compared by their free energies at that smearing. The PAW data and the cutoff, of 429 eV, are the defaults of the DFT code."]}, "run_times": {"this_property": ["r²SCAN single point (12 atoms, 32 k-points, spin-polarised): 11 s on 8 vCPUs (Intel Xeon).", "NumPy and SciPy, dipolar sum over the spin density: 6 s on 8 vCPUs (Intel Xeon).", "r²SCAN single point with force-theorem magnetic anisotropy, continued from the converged state, 2 runs (12 atoms, 32 k-points, spin-polarised): 22 s and 54 s (256-point k-mesh for the non-self-consistent bands) on 8 vCPUs (Intel Xeon).", "r²SCAN+SOC single point, 2 runs (12 atoms, 256 k-points, non-collinear): 84 s to 2.4 min each on 8 vCPUs (Intel Xeon).", "Together these used 43 vCPU-minutes."]}}